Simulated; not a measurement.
{"formula": "NaNi2P3O10", "space_group": "P2_1/m", "property": "magnetic ordering temperature, exchange couplings and magnons", "method": {"name": "r²SCAN+U (U = 2.4 eV on Ni) fit to collinear orders' energies, with a classical Monte Carlo", "program": "The DFT code and UppASD 6.0.2", "known_error": "On oxides and fluorides with a U it was mostly too low, and came within a quarter of the measured ordering temperature for 7 of 9 in our first test but only 1 of 11 in a second, where it gave 0.1 to 2 times the measured one, and it was far too high for a ferromagnetic iodide."}, "notes": ["These values belong to the calculated collinear order, which may well not be the real one, and another order would have others.", "The couplings are from the energies of collinear orders, with the relaxed crystal held. 21 runs were made, in cells of up to 64 atoms. The k-meshes have 16 to 45 points.", "The model leaves out anisotropy, which can hold a collinear order against a small gain.", "The Curie–Weiss temperature is much rougher than an ordering temperature, and can have the wrong sign where couplings compete.", "A coupling's neighbours are the number of such pairs that an atom of its first site has, on average.", "With the same couplings, quantum spins S would have mean-field and Curie–Weiss temperatures (S + 1)/S times as large as these classical ones.", "With a U the couplings and magnons may still be too strong. Classical spins order too low, which can hide that in the temperature.", "The remaining notes are on the crystal's structure and ground state.", "In our tests on oxides of divalent Mn or Ni, the gap in r²SCAN with a U was mostly too narrow, by up to 1.8 eV.", "r²SCAN+U can choose the wrong magnetic order, or give one to a crystal that really has none."], "caution": "Some of these results are doubtful; see the notes after them.", "values": {"neel_temperature_K": null, "mean_field_temperature_K": null, "curie_weiss_temperature_K": -1.3, "model_keeps_the_order": false, "magnon_bandwidth_meV": null, "mean_spins_with_what_they_induce_μB": {"Ni": 2.0}, "chief_couplings": [{"pair": "Ni–Ni", "distance_Å": 3.01, "neighbours": 1, "spins": "opposed", "J_meV": 1.18}, {"pair": "Ni–Ni", "distance_Å": 3.15, "neighbours": 1, "spins": "parallel", "J_meV": 1.14}, {"pair": "Ni–Ni", "distance_Å": 4.9, "neighbours": 1, "spins": "parallel", "J_meV": 0.07}, {"pair": "Ni–Ni", "distance_Å": 5.41, "neighbours": 1, "spins": "opposed", "J_meV": -1.12}, {"pair": "Ni–Ni", "distance_Å": 5.55, "neighbours": 2, "spins": "opposed", "J_meV": -0.78}, {"pair": "Ni–Ni", "distance_Å": 6.35, "neighbours": 2, "spins": "opposed", "J_meV": -0.03}]}, "structure": {"cell": {"a": 4.668, "b": 8.422, "c": 8.958, "beta": 97.99}, "sites": [["Na", "2a", 0, 0, 0], ["Ni", "4f", 0.0456, 0.0713, 0.3428], ["P", "2e", 0.3355, 0.25, 0.8143], ["P", "2e", 0.4817, 0.25, 0.1535], ["P", "2e", 0.6065, 0.25, 0.5375], ["O", "2e", 0.2967, 0.25, 0.4566], ["O", "2e", 0.5344, 0.25, 0.9755], ["O", "2e", 0.5889, 0.25, 0.7147], ["O", "2e", 0.7961, 0.25, 0.2306], ["O", "4f", 0.166, 0.0992, 0.7961], ["O", "4f", 0.2302, 0.5983, 0.49], ["O", "4f", 0.3206, 0.0991, 0.1788]], "relaxed_in": "r²SCAN+U (U = 2.4 eV on Ni)", "starting_structure": "a calculated one from the Materials Project"}, "ground_state": {"method": "r²SCAN+U", "program": "dft", "energy_above_hull_meV_per_atom": 2, "magnetic_order": "antiferromagnetic"}, "notes_on_the_results": {"notes": ["They are fitted to E = −Σ J e·e over pairs of unit vectors, so a positive J favours parallel spins. There are 11 couplings, out to 7.4 Å, which take in those of longer bonds. Of the couplings, 5 are too small to tell from none, and taken as none. The fit has no separate term for one bond within that reach, at 6.27 Å, so its coupling is either missing or taken in by others. The fit misses the energies by 0.03 meV per spin, where those energies span 3.3 meV per spin. With only 8 of the couplings it misses by 0.05, so the others may be standing in for something else, and the results are rough. One of the orders lies 0.56 meV per spin below the calculated order.", "All of one atom's couplings add up to: Ni +2.79 meV. In such a sum each counts as positive where it favours this order. In the model, parallel spins lie 1.6 meV per spin above this order, with the structure held.", "Cooled in UppASD, the model ends in a spiral or canted state, 0.63 meV per spin below this order. That gain is 31.1% of the cooled state's energy. In that state the Ni–Ni pairs at 3.01 Å that are opposed in this order have a mean cosine of +0.99, and the Ni–Ni pairs at 3.15 Å that are parallel in this order have a mean cosine of +0.34.", "In a classical Monte Carlo (UppASD) the cooled state orders at 6.6 K, against 16 K in mean field. Since that state isn't the collinear order that was calculated, neither of its temperatures is given as a value. In one direction its order has next to no stiffness, since its layers or chains are hardly coupled or since couplings cancel, and a lone layer or chain of such spins never quite orders. So the Monte Carlo's figure is only an estimate: the temperature at which the order spreads across the finite sample that was simulated, or across one of its layers. Whether and where the real crystal orders would depend on its anisotropy and on quantum fluctuations, which are left out."]}, "run_times": {"this_property": ["r²SCAN+U single point, 21 runs (spin-polarised): from 8 s (64 atoms, 3×3×3 k-mesh) to 51 s (64 atoms, 16 k-points) on 16 vCPUs, summing to 9.4 min.", "UppASD, classical Heisenberg Monte Carlo temperature scan with the model's ground state (4 spins and 16 couplings per cell, supercells of some thousands of spins): 77 s on 16 vCPUs (AMD EPYC).", "Together these used 2.8 vCPU-hours."]}}